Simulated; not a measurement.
{"series": "TiI* → Ti* + I* on C54-TiSi₂(111)", "what_changes": "the layer that covers the face", "about": "These values are gathered from the members' own records, and the series may have further members that aren't given here. A pair of members is compared in the methods that have both. The methods disagree on it if two put it in opposite orders, each by more than any stated margin, and it's otherwise too close to tell if one is within that margin. Signs are counted likewise. A percentage is null where the mean size is within the margin. Agreement between methods doesn't show that they're right.", "quantities": [{"quantity": "the top above the reactants, in eV", "methods_and_checks": ["Plane-wave PAW DFT. rev-vdW-DF2 made the structures and vibrations, from starts that learned potentials proposed, and r²SCAN+rVV10, optB88-vdW and RPBE are single points on those structures. optB88-vdW is close kin to rev-vdW-DF2, so their agreement shows little. RPBE has no dispersion, so it binds large fragments too weakly, to the slab and to each other. A star marks what is adsorbed. Energies are electronic, with no zero-point energy unless they say so. PET-MAD ran with D3 dispersion. A covered cell keeps its whole layer, and no barrier to getting through that is counted. Against 15 barriers of small molecules on Ru, Rh, Ir and NiAl, derived from measurements (three are those of functionals that match molecular beams, one of them RPBE), the mean absolute error was 0.41 eV (46% of the mean size) in rev-vdW-DF2, 0.50 (55%) in r²SCAN+rVV10, 0.35 (39%) in optB88-vdW and 0.16 (18%) in RPBE. On average rev-vdW-DF2 put the 7 from the gas 0.56 eV (77%) too low, the 5 splittings on the surface 0.29 eV (31%) too low and the 3 recombinations 0.28 eV (22%) too high. In rev-vdW-DF2, 29 differences between them of over 0.2 eV (0.87 on average) were 58% off, and 86% had the right sign. So rev-vdW-DF2 missed our pass mark (0.2 eV and 25%, with differences under 50% off and 85% right in sign). RPBE met it. Trends between faces are barely tested. No measured case had a halogen, a precursor or a large ligand, or was on Mo or a silicide. That check is of clean faces. Among spectators only two values were checked, water's binding among O on Ru and CO's barrier to burning among O on Rh (with 0.44 of a layer, against the measured 0.5), and the mean absolute error was 0.18 eV (20% of the mean size) in rev-vdW-DF2, 0.33 (37%) in r²SCAN+rVV10, 0.18 (21%) in optB88-vdW and 0.27 (30%) in RPBE. These are too few for a pass."], "members": [{"member": "none", "rev-vdW-DF2": 0.85, "r²SCAN+rVV10": 0.83, "optB88-vdW": 0.87, "RPBE": 0.84}, {"member": "Si*, 12 in the cell, or 8.8 a nm²", "note": "In DFT a rough band between a minimum of the reactants and one of the products showed no saddle above both, so the top is the highest minimum on it. Its own record lists doubts.", "rev-vdW-DF2": 0.89, "r²SCAN+rVV10": 0.93, "optB88-vdW": 0.92, "RPBE": 0.93}], "agreement": {"margin": 0.05, "all methods but RPBE": {"on_each_member's_sign": {"agree": 2, "disagree": 0}, "on_each_pair's_order": {"agree": 0, "disagree": 0, "too_close_to_tell": 1}}, "all methods": {"on_each_member's_sign": {"agree": 2, "disagree": 0}, "on_each_pair's_order": {"agree": 0, "disagree": 0, "too_close_to_tell": 1}}, "r²SCAN+rVV10 against rev-vdW-DF2": {"on_each_member's_sign": {"agree": 2, "disagree": 0}, "on_each_pair's_order": {"agree": 0, "disagree": 0, "too_close_to_tell": 1}, "mean_difference": 0.01, "mean_absolute_difference_as_percent_of_the_mean_size": 3.4, "mean_absolute_difference_in_changes_between_members_as_percent_of_their_mean_size": null}, "optB88-vdW against rev-vdW-DF2": {"on_each_member's_sign": {"agree": 2, "disagree": 0}, "on_each_pair's_order": {"agree": 0, "disagree": 0, "too_close_to_tell": 1}, "mean_difference": 0.025, "mean_absolute_difference_as_percent_of_the_mean_size": 2.9, "mean_absolute_difference_in_changes_between_members_as_percent_of_their_mean_size": null}, "RPBE against rev-vdW-DF2": {"on_each_member's_sign": {"agree": 2, "disagree": 0}, "on_each_pair's_order": {"agree": 0, "disagree": 0, "too_close_to_tell": 1}, "mean_difference": 0.015, "mean_absolute_difference_as_percent_of_the_mean_size": 2.9, "mean_absolute_difference_in_changes_between_members_as_percent_of_their_mean_size": null}}}]}